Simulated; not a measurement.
{"formula": "In5Se6", "space_group": "C2/m", "property": "Bader charges", "method": {"name": "r²SCAN+rVV10, with Bader's analysis of the density", "program": "our DFT code", "known_error": "In our tests on over 100 crystals, our DFT code's and VASP's mean charges of an element differed by 0.01 e in the median, and by about 0.3 e at most, in perchlorates, where our DFT code's match a calculation with all the electrons."}, "notes": ["Sites are numbered by element in the order of the structure's list, and are given only where an element's atoms differ by 0.05 e or more.", "A Bader charge is not an oxidation state: in a salt it's usually smaller, and in an alloy it also counts how the atoms share the space.", "Our own script averages the atoms' charges, and gives any maximum of the density on a bond between two like atoms of a non-metal or metalloid to those atoms.", "Electrons between the atoms, as in an electride, count as an atom's unless the density has a maximum there."], "values": {"mean_charges_e": {"In": 1.03, "Se": -0.86}, "charges_of_unlike_sites_e": {"In1": 1.1, "In2": 1.1, "In3": 0.93}, "mean_basin_volumes_Å3": {"In": 18.8, "Se": 30.4}}, "structure": {"cell": {"a": 6.948, "b": 12.022, "c": 7.031, "beta": 109.62}, "sites": [["In", "2a", 0, 0, 0], ["In", "4g", 0, 0.3284, 0], ["In", "4h", 0, 0.1651, 0.5], ["Se", "4i", 0.2538, 0, 0.7632], ["Se", "8j", 0.2486, 0.1659, 0.2425]], "relaxed_in": "r²SCAN+rVV10", "starting_structure": "a calculated one from the Alexandria database"}, "ground_state": {"method": "r²SCAN+rVV10", "program": "our DFT code", "energy_above_hull_meV_per_atom": 32, "magnetic_order": "none"}, "run_times": {"this_property": ["Our DFT code, r²SCAN+rVV10 single point with Bader charges (11 atoms, 288 k-points): 22 s on 16 vCPUs (AMD EPYC)."]}}